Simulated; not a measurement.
{"formula": "HgIn4As4Se", "space_group": "R3m", "property": "point defect", "of": {"defect": "La on Hg's site"}, "method": {"name": "r²SCAN+rVV10 supercell at one k-point, searched from several starting structures in PBEsol, corrected for its size, and set against HSE06's band edges", "program": "VASP 6.6.1, with our DFT code for the band edges and the permittivity, and pydefect 0.10.1 for the correction", "known_error": "Twenty donors' levels were 0.15 eV from measured ones on average, but the seven deeper than 0.1 eV were 0.4 off and the worst 1.4; formation energies were 0.5 eV off for Schottky and Frenkel pairs, nearly all in halides, and a like calculation of neutral oxygen vacancies was 0.8 eV off; those tests had no host whose gap r²SCAN closes."}, "notes": ["Charges from +1 to −1 were calculated, in a supercell of 70 atoms whose images lie 11.4 Å apart. There, at one mean-value k-point, away from Γ, VASP relaxed eleven defect structures with PBEsol, and then, with r²SCAN+rVV10, the best at each charge that the defect held. A relaxation stops, often at its first step in the second functional, once it is predicted to gain under 4 meV more in the first or 8 meV in the second, and that gain is counted. One that runs out of steps may have up to 50 meV left. The size correction (after Kumagai and Oba) uses a static permittivity of 14.5 to 15.3 by axis, from our DFT code's perturbation theory with r²SCAN. That functional gives this crystal next to no gap, so the permittivity is a rough one, from a coarse k-mesh that avoids the points of high symmetry."], "caution": "Some of these results are doubtful; see the notes after them.", "structure": {"cell": {"a": 4.304, "c": 52.931}, "sites": [["Hg", "3a", 0, 0, 0], ["In", "3a", 0, 0, 0.1972], ["In", "3a", 0, 0, 0.3978], ["In", "3a", 0, 0, 0.5965], ["In", "3a", 0, 0, 0.7975], ["As", "3a", 0, 0, 0.0483], ["As", "3a", 0, 0, 0.2471], ["As", "3a", 0, 0, 0.4477], ["As", "3a", 0, 0, 0.8474], ["Se", "3a", 0, 0, 0.6458]], "relaxed_in": "r²SCAN+rVV10", "starting_structure": "a calculated one, made by putting other elements into a structure from the Materials Project or the Crystallography Open Database and relaxing it with the learned potential PET-OMat"}, "values": {"host_band_gap_eV": 0.3, "stable_charges": [1, 0], "transition_levels": [{"charges": "+1/0", "above_valence_band_eV": 0.3, "below_conduction_band_eV": 0.0, "kind": "shallow donor"}], "formation_energy_with_fermi_level_at_valence_band_top_eV": {"+1": 1.2, "0": 1.5}, "formation_energy_with_fermi_level_in_mid_gap_eV": 1.35, "growth_for_these_energies": {"favours_the_defect": "most", "chemical_potentials_from_elements_at_0_K_eV": {"La": -4.96, "Hg": 0.0}, "in_equilibrium_with": ["the phases into which the crystal would decompose, in its place", "elemental As", "elemental Hg", "solid InAs from the Materials Project", "solid HgIn₃AsSe₄ (structure by analogy)", "solid La₃InSe₆ (structure by analogy)"]}}, "ground_state": {"method": "r²SCAN+rVV10", "program": "our DFT code", "energy_above_hull_meV_per_atom": 10, "magnetic_order": "none"}, "notes_on_the_results": {"notes": ["Aligned by the mean electrostatic potential, HSE06's valence-band top lies 0.15 eV below r²SCAN+rVV10's, and its conduction-band bottom 0.14 eV above r²SCAN+rVV10's, whose gap is 0.01 eV with the supercell's settings. Since its bands meet or nearly do, r²SCAN+rVV10's edges needn't be the same states as HSE06's, so whatever rests on them is rough. Spin–orbit coupling is left out, and may narrow that gap by up to a few tenths of an eV. Unless it is said below, a deep level stays put while those edges move, so its depth changes by that edge's shift.", "The level (+1/0) is shallow: no deeper state of its electron was found by a search that began in PBEsol, and a hydrogen-like model with a calculated band mass of 0.049 free-electron masses binds it by under 0.01 eV.", "At a charge of +1, it has 3 Se at 2.87 Å and 1 As at 2.90 Å, where Hg had 1 As at 2.56 Å and 3 Se at 2.72 Å, and lies 0.4 Å off the site.", "These energies put the crystal 10 meV per atom above its competing phases of other formulas, which is within the functional's error, so it is taken as level with them, which narrows the chemical potentials' range or fixes them.", "Where La has a partly filled d or f shell, its levels are less sure, since r²SCAN misplaces such a shell. At a charge of −1 the extra electrons spread widely from each of the search's usual starting structures that settled in PBEsol, whose conduction band lies too low. So four distorted starting structures were relaxed again at a k-point where that band lies 0.34 eV higher. The lowest structure that kept those electrons localised was relaxed in r²SCAN+rVV10 at the usual k-point, and kept them there too.", "With the Fermi level at the valence-band top, the formation energy is 3.69 eV at a charge of −1. By these runs that charge is never stable, and in a larger cell the defect may not keep it.", "The supercell's shape and volume were held, and the strain around this La reaches its images, so the formation energies may be too high or too low.", "With so narrow a gap in r²SCAN the bands are far from parabolic, so the band mass is rough, and so is a shallow level's depth. Only the nearest neighbours are listed, so longer bonds may be left out.", "The remaining notes are on the crystal's structure and ground state.", "The ground state's bands, in r²SCAN+rVV10, touch or overlap only slightly, and that functional can close a real gap."]}, "run_times": {"this_property": ["Our DFT code, r²SCAN single point, 2 runs (10 atoms): 14 s (49 k-points) and 35 s (361 k-points) on 4 vCPUs (AMD EPYC).", "Our DFT code, r²SCAN single point with band energies, 2 runs (10 atoms, 196 k-points): 16 s (bands at 88 k-points) and 42 s (bands at 280 k-points) on 16 vCPUs (AMD EPYC).", "Our DFT code, r²SCAN single point with band energies (10 atoms, 196 k-points, bands at 3 k-points): 23 s on 4 vCPUs (AMD EPYC).", "Our DFT code, HSE06 single point (10 atoms, 64 k-points): 71 s on 16 vCPUs (AMD EPYC).", "Our DFT code, HSE06 single point with band energies, 2 runs (10 atoms, 64 k-points, bands at 3 k-points): 86 s to 1.9 min each on 16 vCPUs (AMD EPYC).", "Our DFT code, r²SCAN single point with band energies (10 atoms, 100 k-points, bands at 4 k-points): 10 s on 4 vCPUs (AMD EPYC).", "Our DFT code, r²SCAN DFPT permittivity and Born charges with their ground state (10 atoms, 25 k-points): 10 min on 4 vCPUs (Intel Xeon Platinum 8488C).", "Our DFT code, r²SCAN DFPT Γ-point phonons with their ground state (10 atoms, 25 k-points): 34 min on 4 vCPUs (AMD EPYC).", "pydefect, finite-size charge corrections, 11 runs: 2 to 3 s each on 4 vCPUs (AMD EPYC), summing to 28 s.", "Its runs, timed or not, include those on the perfect crystal, and any on an element, but not those behind its hull of competing phases."]}}